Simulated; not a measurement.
{"formula": "PbCH5SBr3", "space_group": "Pm", "property": "electric field gradients and quadrupole couplings", "method": {"name": "r²SCAN", "program": "dft", "known_error": "In our tests on 74 crystals, 83 quadrupole couplings of various elements lay typically 10% from the measured ones, and within 25% four times in five, though small ones can be far off."}, "notes": ["The gradients are for atoms at rest. Vzz is the tensor's principal value of largest size. A coupling is the size of eQVzz/h, for the isotope's tabulated quadrupole moment Q (Stone, IAEA, INDC(NDS)-0833, 2021). A site's number counts its element's sites in the structure's order.", "Spin–orbit coupling is left out, which can move the gradients at and beside Pb. In our tests it moved some heavy elements' by next to nothing, and Bi's in Bi₂Se₃ by over half.", "We haven't compared a gradient at Pb with measurement, so the known error doesn't cover it.", "Our tests had no ²H. Where water or a CH₃, NH₃ or NH₄ group turns, a measured coupling is an average, and can be far smaller.", "The remaining notes are on the crystal's structure and ground state.", "Without spin–orbit coupling, the gap in r²SCAN of a halide of Tl or Pb is typically about 10% too narrow.", "With spin–orbit coupling a gap in r²SCAN is usually too narrow, so it needn't be nearer the real one than the gap without."], "values": {"sites": {"Pb": {"Vzz_1e21_V_per_m2": 8.24, "asymmetry": 0.69}, "C": {"Vzz_1e21_V_per_m2": 3.86, "asymmetry": 0.08}, "H1": {"Vzz_1e21_V_per_m2": 2.76, "asymmetry": 0.05, "isotope": "2H", "quadrupole_coupling_size_MHz": 0.191, "highest_NQR_line_MHz": 0.145}, "H2": {"Vzz_1e21_V_per_m2": 2.75, "asymmetry": 0.06, "isotope": "2H", "quadrupole_coupling_size_MHz": 0.19, "highest_NQR_line_MHz": 0.145}, "H3": {"Vzz_1e21_V_per_m2": 1.61, "asymmetry": 0.08, "isotope": "2H", "quadrupole_coupling_size_MHz": 0.111, "highest_NQR_line_MHz": 0.085}, "S": {"Vzz_1e21_V_per_m2": -15.6, "asymmetry": 0.17, "isotope": "33S", "quadrupole_coupling_size_MHz": 26.1, "highest_NQR_line_MHz": 13.1}, "Br1": {"Vzz_1e21_V_per_m2": 23.1, "asymmetry": 0.11, "Vzz_axis": "along a (towards a neighbouring Pb)", "isotope": "79Br", "quadrupole_coupling_size_MHz": 172, "highest_NQR_line_MHz": 86.4}, "Br2": {"Vzz_1e21_V_per_m2": 15.8, "asymmetry": 0.41, "Vzz_axis": "along c", "isotope": "79Br", "quadrupole_coupling_size_MHz": 118, "highest_NQR_line_MHz": 60.6}, "Br3": {"Vzz_1e21_V_per_m2": 21.1, "asymmetry": 0.17, "Vzz_axis": "along b (towards a neighbouring Pb)", "isotope": "79Br", "quadrupole_coupling_size_MHz": 158, "highest_NQR_line_MHz": 79.3}}}, "structure": {"cell": {"a": 6.012, "b": 6.004, "c": 6.063, "beta": 94.56}, "sites": [["Pb", "1a", 0, 0, 0], ["C", "1b", 0.4207, 0.5, 0.5897], ["H", "1b", 0.5227, 0.5, 0.7458], ["H", "2c", 0.3172, 0.3515, 0.5717], ["H", "2c", 0.7375, 0.3321, 0.4278], ["S", "1b", 0.5941, 0.5, 0.359], ["Br", "1a", 0.4841, 0, 0.023], ["Br", "1a", 0.9628, 0, 0.5051], ["Br", "1b", 0.9922, 0.5, 0.003]], "relaxed_in": "r²SCAN", "starting_structure": "a calculated one from the Alexandria database"}, "ground_state": {"method": "r²SCAN", "program": "dft", "energy_above_hull_meV_per_atom": 4, "magnetic_order": "none"}, "notes_on_the_results": {"notes": ["By Löwdin's projections, Br1's p orbital along the axis of Vzz holds 1.66 electrons, and the two across it 1.94 each on average; Br2's p orbital along the axis of Vzz holds 1.70 electrons, and the two across it 1.89 each on average; Br3's p orbital along the axis of Vzz holds 1.67 electrons, and the two across it 1.93 each on average. These counts move charge from anions to cations, so they compare only between sites with like neighbours, and to about 0.03 electron. In our tests such counts followed large changes of a gradient, but not always those of about 10%."]}, "run_times": {"this_property": ["r²SCAN single point with electric field gradients (11 atoms, 168 k-points): 25 s on 4 vCPUs (Intel Xeon).", "r²SCAN single point (11 atoms, 168 k-points): 34 s on 4 vCPUs (Intel Xeon).", "Together these used 3.9 vCPU-minutes."]}}